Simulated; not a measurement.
{"formula": "BeSiN2", "space_group": "Pna2_1", "property": "phonon-limited carrier mobility", "of": {"carriers": "electrons"}, "method": {"name": "Iterated Boltzmann equation with all phonons and electron–phonon matrix elements in PBEsol at the structure given, dipoles and quadrupoles included, on bands that our own script fitted to HSE06's, without spin–orbit coupling", "program": "ABINIT 10.8.3, and our DFT code for HSE06's bands", "known_error": "It leaves out defects, dopants and two-phonon scattering, and in our tests on ten mobilities it gave 0.7 to 3.2 times the measured value, and typically 1.7 times."}, "notes": ["The conductivity mass is the harmonic mean over three axes.", "Values without an axis are means over directions.", "The acoustic phonons' share is that of the resistivity's mean over directions, on the coarser mesh of wavevectors.", "The remaining notes are on the crystal's structure and ground state.", "The gap in r²SCAN is typically 20 to 30% too narrow, by our tests."], "values": {"drift_mobility_300K_cm2_per_V_s": 660, "drift_mobility_by_axis_300K_cm2_per_V_s": {"a": 580, "b": 570, "c": 830}, "weighted_mobility_300K_cm2_per_V_s": 440, "diffusion_coefficient_300K_cm2_per_s": 17, "momentum_relaxation_time_300K_fs": 170, "acoustic_branches_share_of_resistance_to_nearest_5_percent": 15, "conductivity_mass_300K_in_electron_masses": 0.47, "conductivity_mass_by_axis_300K_in_electron_masses": {"a": 0.56, "b": 0.57, "c": 0.35}, "density_of_states_mass_of_all_valleys_300K_in_electron_masses": 0.76, "effective_density_of_states_300K_1e19_per_cm3": 1.7, "modelled_seebeck_coefficient_at_1e18_per_cm3_300K_microvolt_per_K": -410, "modelled_highest_power_factor_300K_microwatt_per_cm_K2": 47, "electronic_permittivity": 4.1, "static_permittivity": 8.3, "highest_phonon_energy_meV": 137}, "structure": {"cell": {"a": 4.971, "b": 5.741, "c": 4.673}, "sites": [["Be", "4a", 0.083, 0.1252, 0], ["Si", "4a", 0.0851, 0.625, -0.0003], ["N", "4a", 0.0847, 0.1281, 0.3795], ["N", "4a", 0.079, 0.6221, 0.374]], "relaxed_in": "r²SCAN", "starting_structure": "a measured one from the Crystallography Open Database"}, "ground_state": {"method": "r²SCAN", "program": "our DFT code", "energy_above_hull_meV_per_atom": 0, "magnetic_order": "none"}, "notes_on_the_results": {"notes": ["The electrons lie in two valleys near k = (0, 0.35, 0) in the cell's reciprocal vectors. The band's next minimum is 0.33 eV further from the gap, in two valleys near k = (0, 0, 0.34) in the cell's reciprocal vectors. The valleys' places and number are PBEsol's.", "The permittivities are PBEsol's, with its gap widened by 1.48 eV, as much as HSE06 widens it between PBEsol's edges. 1/ε∞ − 1/ε₀, together with the polar phonons' energy, sets how strongly those of long wavelength scatter. At shorter wavelengths the scattering keeps more of PBEsol's own screening.", "The Seebeck coefficient and the power factor are from a model with these carriers alone, in which the conductivity is a power of the energy, fitted to the Boltzmann equation's solution. The power factor is the highest within the doping that the model covers, at about 2 × 10¹⁹ per cm³. The model leaves out scattering by dopants, screening by their carriers, and phonon drag. In our tests on 19 samples of seven crystals, within the doping that it covers, it gave 0.3 to 1.4 times the measured Seebeck coefficients, and typically 0.8 times. It gave 1.2 to 6 times four measured power factors. Whether a crystal with so wide a gap can be doped that far isn't calculated.", "With PBEsol's own bands (conductivity mass 0.49 mₑ) and electronic permittivity (4.6), the mobility would be about the same. With a third as many wavevectors for the carriers, the mobility is 6% higher. That is for the mean. The coarser mesh gives 600 along a, 620 along b and 870 along c."]}, "run_times": {"this_property": ["ABINIT, PBEsol search for band valleys with its ground state (16 atoms): 11 min on 32 vCPUs (AMD EPYC).", "ABINIT, PBEsol DFPT electron–phonon coupling with its ground state and iterative Boltzmann mobilities (16 atoms, 48-point q-mesh, k-meshes up to 28×22×42 near the band edge): 9.1 h on 60 vCPUs (AMD EPYC)."]}}